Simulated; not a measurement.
{"formula": "Cu13SnVAs2S16", "space_group": "Cc", "property": "relaxed structure and formation energy", "method": {"name": "r²SCAN", "program": "dft", "known_error": "On compounds other than oxides and halides in our tests, it missed measured formation enthalpies by 0.06 eV per atom and volumes by 1.6% on average. Its competing phases and elements may have used any of our builds. Put on one zero, their energies agreed within 0.13 meV per atom in nine of ten, but about one magnetic run in fifty ended in another state."}, "notes": ["A learned potential took the relaxation's first steps, and DFT finished it. No distortion of lower symmetry was looked for, except any that an order of spins or orbitals brings, so the crystal may be unstable against one.", "The values with spin–orbit coupling rest on a further run, with no atom moved. All the others leave it out.", "The hull is built from a list of measured and predicted phases of these elements, in the same method. Most of those were relaxed by a learned potential and then loosely by DFT, which in a few left the potential's cell as it was.", "In our tests the cohesive energies of 22 transition metals missed by 0.4 eV per atom on average, and a compound carries its elements' errors in proportion.", "A label such as Cu1 counts that element's sites, in the structure's order.", "Our list of phases has no other structure of this formula, so none was compared.", "The relaxed crystal is itself among the listed phases, one from the Materials Project.", "r²SCAN puts Cu's and Ag's filled d levels too high, so such a compound's gap is typically 0.6 to 1.1 eV too narrow, and can close."], "caution": "Some of these results are doubtful; see the notes after them.", "values": {"formation_energy_eV_per_atom": -0.421, "energy_above_hull_meV_per_atom": 19, "cohesive_energy_eV_per_atom": 3.8, "band_gap_eV": 0.34, "density_g_per_cm3": 4.63, "volume_Å3_per_atom": 18.04, "magnetic_order": "none", "formation_energy_with_spin_orbit_eV_per_atom": -0.42, "band_gap_with_spin_orbit_eV": 0.34, "dimensions_of_bonding": 3, "is_polar": true, "nearest_neighbours_Å": {"V–S": 2.21, "Cu–S": 2.25, "As–S": 2.26, "Sn–S": 2.41}, "neighbours": {"Cu1, Cu4, Cu5, Cu8, Cu9, Cu10 and Cu13": "4 S at 2.25 to 2.38 Å [CuS₄ tetrahedron, angles 105 to 113°]", "Cu2, Cu3, Cu6, Cu7, Cu11 and Cu12": "4 S at 2.28 to 2.31 Å and 1 V at 2.70 to 2.72 Å [CuS₄ tetrahedron, angles 103 to 114°]", "Sn": "4 S at 2.41 Å [SnS₄ tetrahedron]", "V": "4 S (3 at 2.21 and 1 at 2.22 Å) and 6 Cu (3 at 2.70, 2 at 2.71 and 1 at 2.72 Å) [VS₄ tetrahedron]", "As1 and As2": "4 S at 2.26 to 2.28 Å [AsS₄ tetrahedron]", "S1, S2, S4 and S15": "1 V at 2.21 to 2.22 Å and 4 Cu at 2.29 to 2.38 Å", "S3, S6, S8, S9, S10, S12, S13 and S14": "3 Cu at 2.25 to 2.31 Å and 1 As at 2.26 to 2.28 Å", "S5, S7, S11 and S16": "3 Cu at 2.26 to 2.30 Å and 1 Sn at 2.41 Å"}, "shortest_distances_of_other_pairs_Å": {"Cu–Cu": 3.66, "Cu–Sn": 3.73}, "lowest_mixture_of_other_formulas": [{"formula": "Cu9As4S12", "space_group": "R3", "share_of_atoms": 0.379, "formation_energy_eV_per_atom": -0.323, "structure_is_by_analogy": true}, {"formula": "Cu3SnS4", "space_group": "I-42m", "share_of_atoms": 0.242, "formation_energy_eV_per_atom": -0.435, "structure_is_from": "Alexandria"}, {"formula": "Cu3VS4", "space_group": "P-43m", "share_of_atoms": 0.242, "formation_energy_eV_per_atom": -0.718, "structure_is_from": "the Materials Project"}, {"formula": "Cu3S2", "space_group": "P-42_1m", "share_of_atoms": 0.076, "formation_energy_eV_per_atom": -0.267, "structure_is_by_analogy": true}, {"formula": "CuS", "space_group": "R-3m", "share_of_atoms": 0.061, "formation_energy_eV_per_atom": -0.293, "structure_is_from": "our own calculations"}], "energy_above_that_mixture_meV_per_atom": 19}, "structure": {"cell": {"a": 14.976, "b": 14.977, "c": 10.616, "beta": 89.99}, "sites": [["Cu", "4a", -0.0033, -0.0003, -0.0023], ["Cu", "4a", -0.0008, 0.2511, 0.495], ["Cu", "4a", -0.0014, 0.2516, 0.0041], ["Cu", "4a", 0, 0.5003, 0], ["Cu", "4a", 0.1256, 0.3778, 0.2482], ["Cu", "4a", 0.1293, 0.1238, 0.7494], ["Cu", "4a", 0.1283, 0.378, 0.7502], ["Cu", "4a", 0.2528, 0.0018, 0.5001], ["Cu", "4a", 0.252, 0.2506, 0.5035], ["Cu", "4a", 0.2519, 0.2525, -0.0028], ["Cu", "4a", 0.3742, 0.1211, 0.25], ["Cu", "4a", 0.3722, 0.3781, 0.249], ["Cu", "4a", 0.3723, 0.3752, 0.7511], ["Sn", "4a", 0.1253, 0.1253, 0.2493], ["V", "4a", 0.0003, 0.2505, 0.7496], ["As", "4a", 0.2497, 0.4999, 0.4995], ["As", "4a", 0.3758, 0.1249, 0.7497], ["S", "4a", 0.0009, 0.1296, 0.6288], ["S", "4a", 0.0011, 0.3714, 0.63], ["S", "4a", -0.0001, 0.3781, 0.1265], ["S", "4a", 0.1205, 0.251, 0.8712], ["S", "4a", 0.1246, 0.004, 0.8843], ["S", "4a", 0.1251, 0.4995, 0.3791], ["S", "4a", 0.1285, 0.2572, 0.3799], ["S", "4a", 0.2478, 0.3753, 0.1205], ["S", "4a", 0.2508, 0.3767, 0.6219], ["S", "4a", 0.2537, 0.1257, 0.6221], ["S", "4a", 0.2555, 0.127, 0.1161], ["S", "4a", 0.3739, 0.2495, 0.8706], ["S", "4a", 0.3732, 0.4972, 0.8766], ["S", "4a", 0.3771, 0.0025, 0.8754], ["S", "4a", 0.3787, 0.2492, 0.3683], ["S", "4a", 0.4927, 0.3766, 0.621]], "relaxed_in": "r²SCAN", "before_relaxation": {"source": "a calculated one from the Materials Project", "space_group": "Cc", "cell": {"a": 15.132, "b": 15.128, "c": 10.709, "beta": 90}, "sites": [["Cu", "4a", 0, 0.0004, 0], ["Cu", "4a", 0.0003, 0.2501, 0.4959], ["Cu", "4a", 0.0008, 0.2504, 0.0073], ["Cu", "4a", 0.0009, 0.4991, 0.0006], ["Cu", "4a", 0.126, 0.3755, 0.2507], ["Cu", "4a", 0.1291, 0.1224, 0.7512], ["Cu", "4a", 0.1291, 0.3781, 0.7515], ["Cu", "4a", 0.2515, 0.001, 0.5017], ["Cu", "4a", 0.2506, 0.2498, 0.5037], ["Cu", "4a", 0.252, 0.2509, 0.0021], ["Cu", "4a", 0.3734, 0.1219, 0.252], ["Cu", "4a", 0.3728, 0.3782, 0.2517], ["Cu", "4a", 0.3754, 0.3751, 0.7525], ["Sn", "4a", 0.1259, 0.1249, 0.2513], ["V", "4a", 0.0009, 0.2503, 0.7516], ["As", "4a", 0.251, 0.4996, 0.5016], ["As", "4a", 0.3759, 0.125, 0.752], ["S", "4a", 0.001, 0.1294, 0.6309], ["S", "4a", 0.001, 0.3708, 0.6315], ["S", "4a", 0.0006, 0.3779, 0.1284], ["S", "4a", 0.1214, 0.2504, 0.8723], ["S", "4a", 0.1253, 0.0046, 0.8866], ["S", "4a", 0.1258, 0.4984, 0.3801], ["S", "4a", 0.1288, 0.257, 0.3822], ["S", "4a", 0.2484, 0.3746, 0.123], ["S", "4a", 0.2528, 0.3755, 0.6235], ["S", "4a", 0.2537, 0.1257, 0.6234], ["S", "4a", 0.256, 0.126, 0.1175], ["S", "4a", 0.3733, 0.2497, 0.8739], ["S", "4a", 0.3758, 0.4971, 0.8797], ["S", "4a", 0.3768, 0.0024, 0.8786], ["S", "4a", 0.3801, 0.2497, 0.3717], ["S", "4a", 0.4937, 0.3775, 0.6219]]}}, "notes_on_the_results": {"notes": ["Through its 4 S, each Cu shares an edge with 0 to 1 V, and corners with 8 to 10 Cu (Cu–S–Cu 104 to 115°), 0 to 2 Sn, 0 to 1 V and 1 to 3 As. Through its 4 S, Sn shares corners with 12 Cu. Through its 4 S, V shares edges with 6 Cu, and corners with 4 Cu. Through its 4 S, each As shares corners with 12 Cu.", "The formation energy is relative to fcc Cu, grey Sn, bcc V, black As (not its usual form) and orthorhombic S₈.", "The CuS in the mixture lies 8 meV per atom below a measured form, which is in space group P6_3/mmc (COD 9009723).", "No lower state came from starting with parallel spins.", "Whether the band gap is direct is left open, since the calculated cell is nearly 32 copies of a smaller one, whose bands it folds together."]}, "run_times": {"relaxation_and_ground_state": ["The learned potential PET-OMat, first guess at the structure, which DFT may not use (66 atoms): 12 s on 4 vCPUs (Intel Xeon).", "r²SCAN single point, 6 runs (66 atoms): from 28 s (32 k-points) to 1.7 min (18 k-points, spin-polarised, light settings) on 16 vCPUs, summing to 6.7 min.", "r²SCAN relaxation (66 atoms, 16 k-points, 5 steps): 1.8 min on 16 vCPUs (Intel Xeon).", "r²SCAN single point with band energies, 2 runs (66 atoms, 24 k-points): 64 s (bands at 32 k-points) and 5.7 min (bands at 51 k-points) on 16 vCPUs.", "r²SCAN+SOC single point with band energies (66 atoms, 18 k-points, bands at 10 k-points): 9.4 min on 16 vCPUs (Intel Xeon).", "Together these used 6.6 vCPU-hours."]}}